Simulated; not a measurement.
{"formula": "K2SrCdP2", "space_group": "Pmc2_1", "property": "spin–orbit splittings at the band edges", "method": {"name": "r²SCAN with spin–orbit coupling", "program": "dft", "known_error": "In our tests on 11 semiconductors with no atom heavier than tellurium, r²SCAN's split-off energies were typically 5% under the measured ones (in Carrier and Wei, arXiv:cond-mat/0403409), while its gaps are usually too narrow, and its spin splittings have had only one test against measurement (Sakano et al., arXiv:1205.3005)."}, "notes": ["The bands, and so the gap, were made self-consistent with spin–orbit coupling, with no atom moved.", "Coordinates of k are in the reciprocal axes of the conventional cell."], "caution": "The crystal's structure or ground state is in some doubt; see the notes after the results.", "values": {"r²SCAN_gap_without_the_coupling_eV": 1.03, "r²SCAN_gap_with_the_coupling_eV": 1.03, "valence_top_at": "near k = (0.01, 0.5, 0)", "conduction_bottom_at": "Γ", "valence_spin_splitting_meV": 5, "valence_spin_splitting_coefficient_α_eV_Å": 0.17, "conduction_spin_splitting_meV": 0, "conduction_spin_splitting_coefficient_α_eV_Å": "under 0.05"}, "structure": {"cell": {"a": 4.55, "b": 9.172, "c": 7.621}, "sites": [["K", "2a", 0, 0.1636, 0], ["K", "2b", 0.5, 0.0778, 0.3176], ["Sr", "2a", 0, 0.4472, 0.3489], ["Cd", "2b", 0.5, 0.3213, 0.6868], ["P", "2a", 0, 0.1849, 0.5935], ["P", "2b", 0.5, 0.3957, 0.0551]], "relaxed_in": "r²SCAN+rVV10", "starting_structure": "a calculated one, made by putting other elements into a structure from the Materials Project or the Crystallography Open Database and relaxing it with the learned potential PET-OMat"}, "ground_state": {"method": "r²SCAN+rVV10", "program": "dft", "energy_above_hull_meV_per_atom": 0, "magnetic_order": "none"}, "notes_on_the_results": {"notes": ["Without the coupling, neither edge is a threefold level that lies clear of the other bands, so no split-off energy is given.", "Spins at the valence edge: the band's two branches lie 4.8 meV apart. The edge lies 0.014 Å⁻¹ from the zone-boundary point k = (0, 0.5, 0), where time reversal makes them meet, and 1.0 meV higher than the band there. Near that point they part by 2αk, with a linear coefficient α of 0.17 eV Å along [1 0 0] and next to nothing across it. The spins keep mostly to one axis, along [0 1 0]. Their component along it makes up 100% of their squared length, with each direction of k weighted by its splitting squared. Rashba's pattern makes up 51% of the spins' squared length, with the same weights.", "Spins at the conduction edge: the band's two branches lie within 1 meV of each other. Near Γ they have no splitting that is linear in k, or one with a coefficient under 0.05 eV Å. The fit gives about 0.044, which is too small to be resolved here.", "The remaining notes are on the crystal's structure and ground state.", "At its size, the gap in r²SCAN+rVV10 is typically 20 to 40% too narrow, by our tests, and can be under half the real one."]}, "run_times": {"this_property": ["r²SCAN single point, 2 runs (12 atoms): 22 s (45 k-points) and 44 s (120 k-points) on 4 vCPUs (Intel Xeon).", "r²SCAN single point with band energies (12 atoms, 45 k-points, bands at 67 k-points): 11 s on 16 vCPUs (Intel Xeon).", "r²SCAN single point with band energies (12 atoms, 45 k-points, bands at 15 k-points): 33 s on 4 vCPUs (Intel Xeon).", "r²SCAN+SOC single point with band energies (12 atoms, 45 k-points, with a search for the band edges over many further k-points): 1.8 min on 16 vCPUs (Intel Xeon).", "Together these used 38 vCPU-minutes."]}}